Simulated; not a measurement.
{"formula": "NaCu3TiS4", "space_group": "P-43m", "property": "effective masses", "method": {"name": "r²SCAN without spin–orbit coupling or phonons, as the bare bands' conductivity masses, averaged over each edge's carriers at 300 K", "program": "The DFT code and BoltzTraP2 26.3.1", "known_error": "In our tests against HSE06 with spin–orbit coupling, r²SCAN's mean masses were 8% off for the electrons of 12 semiconductors and 13% off for the holes of nine, which were mostly too light."}, "notes": ["The distance to the next band is the least at one k-point, among the states within 0.1 eV of the edge.", "Spin–orbit coupling splits a degenerate valence top, and in our tests on nine cubic crystals made the holes' density-of-states mass 1.8 times lighter.", "The remaining notes are on the crystal's structure and ground state.", "r²SCAN puts Cu's and Ag's filled d levels too high, so such a compound's gap is typically 0.6 to 1.1 eV too narrow, and can close."], "values": {"electron_mass_mₑ": 1.7, "electron_density_of_states_mass_mₑ": 4.1, "effective_density_of_conduction_states_at_300_K_per_cm3": 2.1e+20, "conduction_bottom_at": "X", "distance_to_the_next_conduction_band_eV": 0.28, "hole_mass_mₑ": 1.0, "hole_density_of_states_mass_mₑ": 2.3, "effective_density_of_valence_states_at_300_K_per_cm3": 9e+19, "valence_top_at": "R", "distance_to_the_next_valence_band_eV": 0.0}, "structure": {"cell": {"a": 5.614}, "sites": [["Na", "1a", 0, 0, 0], ["Cu", "3c", 0, 0.5, 0.5], ["Ti", "1b", 0.5, 0.5, 0.5], ["S", "4e", 0.2688, 0.2688, 0.2688]], "relaxed_in": "r²SCAN", "starting_structure": "a calculated one, made by putting other elements into a structure from the Materials Project or the Crystallography Open Database and relaxing it with the learned potential PET-OMat"}, "ground_state": {"method": "r²SCAN", "program": "dft", "energy_above_hull_meV_per_atom": 0, "magnetic_order": "none"}, "notes_on_the_results": {"notes": ["Three bands meet at the valence top, to within 5 meV."]}, "run_times": {"this_property": ["r²SCAN single point with band energies (9 atoms, 54 k-points, bands at 28 k-points): 11 s on 4 vCPUs (Intel Xeon).", "r²SCAN single point with band energies, 4 runs (9 atoms, 54 k-points): from 12 s (bands at 157 k-points) to 21 s (bands at 320 k-points) on 16 vCPUs (AMD EPYC), summing to 62 s.", "BoltzTraP2, band interpolation and Boltzmann transport (9 atoms, 9 bands, 315 irreducible k-points): 8 s on 4 vCPUs (AMD EPYC).", "Together these used 18 vCPU-minutes."]}}